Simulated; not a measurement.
{"formula": "Sb2XeF12", "space_group": "P2_1", "property": "effective masses", "method": {"name": "r²SCAN+rVV10 without spin–orbit coupling or phonons, as the bare bands' conductivity masses, averaged over each edge's carriers at 300 K", "program": "The DFT code and BoltzTraP2 26.3.1"}, "notes": ["A carrier's mass is the harmonic mean over directions.", "The distance to the next band is the least at one k-point, among the states within 0.1 eV of the edge.", "A density-of-states mass gives the effective density of states at 300 K, and can lie under the conductivity mass where a band isn't parabolic.", "Spin–orbit coupling on its heavy atoms can change the masses markedly.", "Spin–orbit coupling splits a degenerate valence top, and can make the holes' density-of-states mass lighter.", "Values are capped at 50 mₑ. A heavier mass is only rough, and the interpolation's noise can make it far too light.", "Coordinates of k are in the reciprocal axes of the conventional cell.", "The remaining notes are on the crystal's structure and ground state.", "In a crystal of molecules, the gap in r²SCAN+rVV10 was typically 35 to 45% narrower than by G₀W₀ in our tests.", "With spin–orbit coupling a gap in r²SCAN+rVV10 is usually too narrow, so it needn't be nearer the real one than the gap without."], "values": {"electron_mass_mₑ": 5.8, "electron_masses_by_direction_mₑ": {"at 4° from the normal to the bc plane": 3.7, "along b": 7.0, "at 4° from c": 9.6}, "electron_density_of_states_mass_mₑ": 4.9, "effective_density_of_conduction_states_at_300_K_per_cm3": 2.7e+20, "conduction_bottom_at": "zone-boundary point k = (0.5, 0, −0.5)", "distance_to_the_next_conduction_band_eV": 0.0, "hole_mass_mₑ": "over 50", "hole_masses_by_direction_mₑ": {"along b": 28, "at 14° from the normal to the ab plane": "over 50", "at 14° from a": "over 50"}, "hole_density_of_states_mass_mₑ": 27, "effective_density_of_valence_states_at_300_K_per_cm3": 3.5e+21, "valence_top_at": "zone-boundary point k = (0, 0.5, 0.5)", "distance_to_the_next_valence_band_eV": 0.0}, "structure": {"cell": {"a": 7.091, "b": 9.098, "c": 8.034, "beta": 108.47}, "sites": [["Sb", "2a", 0.0499, 0, 0.1363], ["Sb", "2a", 0.3098, 0.2599, 0.6982], ["Xe", "2a", 0.3228, 0.7695, 0.7057], ["F", "2a", 0.0798, 0.6105, 0.7196], ["F", "2a", 0.133, 0.3614, 0.51], ["F", "2a", 0.1352, 0.3372, 0.8458], ["F", "2a", 0.1533, 0.5633, 0.0594], ["F", "2a", 0.1498, 0.8738, 0.0019], ["F", "2a", 0.1357, 0.0991, 0.6511], ["F", "2a", 0.2153, 0.9256, 0.3485], ["F", "2a", 0.2154, 0.1602, 0.1416], ["F", "2a", 0.4498, 0.4354, 0.7746], ["F", "2a", 0.4572, 0.1674, 0.9066], ["F", "2a", 0.4682, 0.1933, 0.5671], ["F", "2a", 0.4793, 0.405, 0.3102]], "relaxed_in": "r²SCAN+rVV10", "starting_structure": "a measured one from the Crystallography Open Database"}, "ground_state": {"method": "r²SCAN+rVV10", "program": "dft", "energy_above_hull_meV_per_atom": 1, "magnetic_order": "none"}, "notes_on_the_results": {"notes": ["Holes, whose edge lies at the zone-boundary point k = (0, 0.5, 0.5): 28.4 mₑ along b, 58 at 14° from the normal to the ab plane and 160 at 14° from a, with a harmonic mean of 51. Their density-of-states mass, with all bands and valleys, is 27.1 mₑ. Two bands meet at the edge, to within 5 meV.", "The remaining notes are on the crystal's structure and ground state.", "Its volume ends 6% smaller than in the measured structure from which it began. The calculation leaves out thermal and zero-point expansion."], "on_the_method": {"known_error": "We have no test on crystals of molecules or on bands as narrow as its electrons' and holes', whose masses depend strongly on the functional, and whose real carriers often hop as small polarons."}}, "run_times": {"this_property": ["r²SCAN+rVV10 single point with band energies, 6 runs (30 atoms, 24 k-points): from 16 s (bands at 1 k-point) to 4.5 min (bands at 320 k-points) on 16 vCPUs (Intel Xeon), summing to 10 min.", "BoltzTraP2, band interpolation and Boltzmann transport (30 atoms, 6 bands, 251 irreducible k-points): 3 s on 4 vCPUs (AMD EPYC).", "Together these used 2.8 vCPU-hours."]}}